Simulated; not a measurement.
{"material": "amorphous SiO₂ on GaAs", "family": "amorphous insulators on silicon, germanium and other cubic channels", "design": {"channel": "GaAs", "host": "Si", "guest": null, "share": 0.3, "nitrogen": 0}, "what": "one periodic stack of amorphous SiO₂ and GaAs(001), with two interfaces", "formula": "Ga48As40O110Si49", "method": "A stack is periodic, with two abrupt interfaces on GaAs(001), and has no native oxide, interlayer, hydrogen or fixed charge. Both of the channel's faces end in Ga. The insulator has just enough extra anions to take the electrons of the faces' cut bonds. The insulator was melted and quenched between the faces by the learned potential PET-MAD, with every mass set to 25 u, under restraints that keep the channel whole, its back bonds free of anions, the anions apart and the film unpolarised. Then r²SCAN relaxed it for up to about eight steps at one k-point, with the channel's inner planes held, and lined up the two sides by the potentials at their atoms. The insulator's edges are medians over 6 cells of the glass alone, which PET-MAD quenched and r²SCAN relaxed. They are from PBE0 with 1/ε∞ of exact exchange, in one snapshot of PET-MAD's zero-point and 300 K vibrations. The channel's edges are HSE06's at r²SCAN's lattice, with the valence edge raised as spin–orbit coupling raises r²SCAN's. The code is our DFT code, but for the channel's lattice and spin–orbit shift and the glass's ε∞, which are VASP's.", "check_against_measurements": {"summary": "This method failed its check, against internal photoemission from one group on 12 channels and photoemission from seven groups on silicon. Between channels, a change in the insulator's conduction edge over the channel's valence edge was 0.68 eV off (root mean square), where 0.5 was allowed and predicting no change gives 0.70. A change of insulator was 0.69 eV off for electrons, against 0.64, and 0.87 for holes, against 0.92. Without silica, both were about twice as far off as predicting no change. Against internal photoemission, the conduction edges of insulators other than silica lay 0.5 eV too low on silicon, on average, and 0.5 eV too high on germanium. Barriers for holes were 0.7 eV too high on average, and Al₂O₃'s and HfO₂'s on silicon 0.9 to 2.3 eV too high. Nine of the alloy channels weren't compared, SiGe among them. The channel's gap, which the barrier for electrons subtracts, is unchecked, as are the density, the permittivity and the bonds.", "properties": {}}, "caveats": ["The potential feels no long-range field, and it sets where the ions near the interface end up, and so the interface's dipole. Melting eight pairs again in r²SCAN moved their mean barriers by up to 0.7 eV, and the standard errors leave that out.", "A stack has a gap if r²SCAN gives it over 0.3 eV at its one k-point. The others are averaged in, and the mean is unsound if they are the majority.", "By our own rule, a cell is partly crystallised if its cations' strongest Bragg peak is over half a perfect crystal's. Glassy ones have 0.15 to 0.4 of it, and some lie between.", "The hybrid's gaps of these glasses can miss those of real films by about 2 eV either way. Silica's is 9.9 eV against a measured 8.9 (Afanas'ev and Stesmans, 2000)."], "this_stack": {"electron_barrier_ev": 4.06, "hole_barrier_ev": 4.539, "r2scan_gap_at_one_k_point_ev": 1.797}, "mean_of_all_stacks": {"electron_barrier_ev": 3.263, "hole_barrier_ev": 5.335, "percent_with_a_gap": 100.0}, "partly_crystallised": false, "strongest_bragg_peak_of_the_cations": 0.194, "mean_atom_of_the_channel_faces": {"bonds_to_insulator_anions": 2.062, "bonds_to_insulator_cations": 0.062, "bonds_along_the_face": 0.0, "share_with_under_four_bonds": 0.0}, "largest_force_left_ev_angstrom": 0.059, "quench_ps": 13.8, "structure_from_learned_potential": {"lattice_angstrom": [[11.336, 0.0, 0.0], [0.0, 11.336, 0.0], [0.0, 0.0, 33.58]], "sites_fractional": [["Ga", 0.0225, 0.0164, 0.41], ["Ga", 0.2344, 0.2402, 0.4169], ["Ga", 0.0139, 0.5173, 0.4281], ["Ga", 0.2651, 0.7085, 0.4327], ["Ga", 0.5193, 0.0291, 0.4273], ["Ga", 0.7082, 0.2525, 0.4261], ["Ga", 0.5288, 0.5228, 0.4169], ["Ga", 0.7534, 0.738, 0.4187], ["As", 0.1133, 0.3774, 0.38], ["As", 0.3787, 0.1253, 0.3803], ["As", 0.1404, 0.8593, 0.3829], ["As", 0.3842, 0.6337, 0.3777], ["As", 0.6238, 0.3762, 0.3752], ["As", 0.867, 0.1365, 0.3828], ["As", 0.6228, 0.8777, 0.3837], ["As", 0.8926, 0.6305, 0.3779], ["Ga", 0.9938, 0.2496, 0.3373], ["Ga", 0.2536, 0.9973, 0.339], ["Ga", 0.0082, 0.757, 0.3363], ["Ga", 0.2503, 0.5011, 0.3386], ["Ga", 0.4967, 0.2495, 0.3363], ["Ga", 0.7506, 0.0002, 0.34], ["Ga", 0.5052, 0.7607, 0.337], ["Ga", 0.758, 0.5039, 0.3374], ["As", 0.125, 0.125, 0.2954], ["As", 0.375, 0.375, 0.2954], ["As", 0.125, 0.625, 0.2954], ["As", 0.375, 0.875, 0.2954], ["As", 0.625, 0.125, 0.2954], ["As", 0.875, 0.375, 0.2954], ["As", 0.625, 0.625, 0.2954], ["As", 0.875, 0.875, 0.2954], ["Ga", 0.0, 0.0, 0.2532], ["Ga", 0.25, 0.25, 0.2532], ["Ga", 0.0, 0.5, 0.2532], ["Ga", 0.25, 0.75, 0.2532], ["Ga", 0.5, 0.0, 0.2532], ["Ga", 0.75, 0.25, 0.2532], ["Ga", 0.5, 0.5, 0.2532], ["Ga", 0.75, 0.75, 0.2532], ["As", 0.125, 0.375, 0.211], ["As", 0.375, 0.125, 0.211], ["As", 0.125, 0.875, 0.211], ["As", 0.375, 0.625, 0.211], ["As", 0.625, 0.375, 0.211], ["As", 0.875, 0.125, 0.211], ["As", 0.625, 0.875, 0.211], ["As", 0.875, 0.625, 0.211], ["Ga", 0.0, 0.25, 0.1688], ["Ga", 0.25, 0.0, 0.1688], ["Ga", 0.0, 0.75, 0.1688], ["Ga", 0.25, 0.5, 0.1688], ["Ga", 0.5, 0.25, 0.1688], ["Ga", 0.75, 0.0, 0.1688], ["Ga", 0.5, 0.75, 0.1688], ["Ga", 0.75, 0.5, 0.1688], ["As", 0.125, 0.125, 0.1266], ["As", 0.375, 0.375, 0.1266], ["As", 0.125, 0.625, 0.1266], ["As", 0.375, 0.875, 0.1266], ["As", 0.625, 0.125, 0.1266], ["As", 0.875, 0.375, 0.1266], ["As", 0.625, 0.625, 0.1266], ["As", 0.875, 0.875, 0.1266], ["Ga", 0.0017, 0.9978, 0.0829], ["Ga", 0.2555, 0.2489, 0.085], ["Ga", 0.0028, 0.4977, 0.083], ["Ga", 0.2447, 0.7549, 0.0861], ["Ga", 0.4963, 0.0019, 0.0855], ["Ga", 0.754, 0.2452, 0.0837], ["Ga", 0.5026, 0.4904, 0.0836], ["Ga", 0.7595, 0.7409, 0.0865], ["As", 0.1435, 0.3799, 0.0437], ["As", 0.374, 0.1237, 0.041], ["As", 0.1229, 0.8695, 0.0392], ["As", 0.3661, 0.6231, 0.0482], ["As", 0.6244, 0.356, 0.0397], ["As", 0.8846, 0.127, 0.039], ["As", 0.6325, 0.8715, 0.0504], ["As", 0.8687, 0.6165, 0.0396], ["Ga", 0.018, 0.2628, 0.0015], ["Ga", 0.2633, 0.9873, 0.9996], ["Ga", 0.009, 0.727, 0.9982], ["Ga", 0.2512, 0.52, 0.9966], ["Ga", 0.5177, 0.2135, 0.9953], ["Ga", 0.7452, 0.9954, 0.0063], ["Ga", 0.5072, 0.7401, 0.0144], ["Ga", 0.7273, 0.498, 0.9983], ["Si", 0.8825, 0.9131, 0.488], ["O", 0.1366, 0.2076, 0.799], ["Si", 0.3794, 0.4824, 0.697], ["O", 0.9347, 0.8173, 0.785], ["O", 0.5762, 0.2763, 0.8059], ["Si", 0.0484, 0.3226, 0.7852], ["O", 0.3589, 0.4197, 0.5904], ["O", 0.1673, 0.8461, 0.6611], ["O", 0.939, 0.8574, 0.5278], ["Si", 0.9162, 0.3125, 0.656], ["O", 0.5361, 0.5618, 0.9063], ["Si", 0.5582, 0.8092, 0.8115], ["Si", 0.6301, 0.9985, 0.9402], ["O", 0.9617, 0.3261, 0.8243], ["Si", 0.4949, 0.3687, 0.8308], ["O", 0.792, 0.6316, 0.784], ["O", 0.5584, 0.7786, 0.5869], ["O", 0.3432, 0.0878, 0.8062], ["O", 0.3695, 0.3738, 0.809], ["O", 0.6861, 0.5459, 0.5111], ["Si", 0.8076, 0.7489, 0.6789], ["O", 0.5633, 0.4942, 0.8317], ["O", 0.1988, 0.0854, 0.6631], ["O", 0.637, 0.3902, 0.574], ["O", 0.5172, 0.2102, 0.6043], ["O", 0.3193, 0.4104, 0.7331], ["Si", 0.0413, 0.8031, 0.6445], ["O", 0.8312, 0.8215, 0.4571], ["O", 0.9457, 0.5384, 0.917], ["Si", 0.3022, 0.0763, 0.6961], ["Si", 0.3222, 0.4024, 0.636], ["Si", 0.7123, 0.4968, 0.5557], ["O", 0.0183, 0.8592, 0.6003], ["O", 0.4767, 0.7569, 0.7751], ["O", 0.8365, 0.0121, 0.5749], ["O", 0.5046, 0.9415, 0.928], ["Si", 0.294, 0.4648, 0.4704], ["O", 0.5772, 0.7164, 0.848], ["O", 0.4633, 0.2383, 0.9463], ["Si", 0.2264, 0.9214, 0.9079], ["Si", 0.0294, 0.919, 0.7695], ["O", 0.4489, 0.1122, 0.8764], ["Si", 0.3847, 0.672, 0.7518], ["O", 0.4414, 0.9708, 0.4695], ["O", 0.8655, 0.8991, 0.8827], ["O", 0.2617, 0.3308, 0.4596], ["O", 0.7366, 0.3664, 0.4628], ["O", 0.1218, 0.2009, 0.9656], ["Si", 0.8847, 0.1479, 0.7522], ["O", 0.4895, 0.9856, 0.612], ["Si", 0.9586, 0.8958, 0.9211], ["Si", 0.8297, 0.5012, 0.7732], ["Si", 0.1492, 0.2715, 0.9248], ["O", 0.1899, 0.561, 0.4513], ["Si", 0.6834, 0.7303, 0.6033], ["O", 0.438, 0.3842, 0.6663], ["O", 0.6261, 0.2409, 0.7276], ["O", 0.1527, 0.4221, 0.7862], ["O", 0.7781, 0.7762, 0.7249], ["O", 0.4914, 0.7277, 0.9553], ["O", 0.9408, 0.0284, 0.7674], ["O", 0.6824, 0.1798, 0.5474], ["O", 0.0106, 0.2091, 0.6641], ["O", 0.0026, 0.9767, 0.4675], ["O", 0.8431, 0.4455, 0.5462], ["O", 0.323, 0.5857, 0.7842], ["Si", 0.5145, 0.1057, 0.6374], ["Si", 0.2123, 0.8428, 0.707], ["Si", 0.9437, 0.4109, 0.577], ["O", 0.7463, 0.5673, 0.875], ["Si", 0.3947, 0.0202, 0.8446], ["Si", 0.5784, 0.265, 0.5646], ["O", 0.8483, 0.6127, 0.6707], ["O", 0.9525, 0.398, 0.9785], ["O", 0.9465, 0.8008, 0.9557], ["O", 0.306, 0.8042, 0.9197], ["O", 0.622, 0.1356, 0.4452], ["Si", 0.1195, 0.2267, 0.5537], ["O", 0.6233, 0.0923, 0.979], ["O", 0.087, 0.8644, 0.7296], ["O", 0.3879, 0.8739, 0.9936], ["O", 0.8327, 0.3534, 0.8865], ["Si", 0.6734, 0.28, 0.7714], ["O", 0.9191, 0.0341, 0.933], ["O", 0.2189, 0.3039, 0.6387], ["Si", 0.3478, 0.3593, 0.5467], ["O", 0.2536, 0.0073, 0.9454], ["O", 0.4198, 0.1219, 0.6733], ["O", 0.2714, 0.2412, 0.9032], ["O", 0.7385, 0.4672, 0.9462], ["O", 0.8976, 0.5333, 0.4659], ["O", 0.8144, 0.1093, 0.7121], ["Si", 0.0315, 0.4856, 0.9513], ["Si", 0.5122, 0.9066, 0.572], ["O", 0.2993, 0.4652, 0.5188], ["O", 0.62, 0.962, 0.5468], ["O", 0.0611, 0.6623, 0.6507], ["O", 0.0687, 0.1473, 0.5172], ["O", 0.7825, 0.1955, 0.7827], ["O", 0.4514, 0.591, 0.7175], ["Si", 0.3486, 0.9038, 0.4968], ["Si", 0.7114, 0.1887, 0.6923], ["O", 0.7189, 0.418, 0.7683], ["Si", 0.1331, 0.1892, 0.6402], ["Si", 0.2882, 0.4472, 0.7786], ["O", 0.2581, 0.137, 0.7372], ["O", 0.7994, 0.789, 0.5841], ["O", 0.2252, 0.9818, 0.5], ["Si", 0.6069, 0.5868, 0.8652], ["O", 0.1481, 0.4147, 0.9359], ["Si", 0.8025, 0.7729, 0.7725], ["O", 0.1012, 0.1543, 0.5946], ["O", 0.1004, 0.5938, 0.9767], ["O", 0.6914, 0.7609, 0.6508], ["Si", 0.4148, 0.8464, 0.9468], ["Si", 0.8322, 0.0381, 0.8927], ["O", 0.1475, 0.9754, 0.7902], ["Si", 0.4934, 0.5805, 0.951], ["O", 0.2822, 0.5198, 0.662], ["O", 0.6419, 0.1108, 0.6598], ["O", 0.9571, 0.4628, 0.7664], ["O", 0.0546, 0.3541, 0.5539], ["O", 0.3166, 0.9396, 0.7086], ["O", 0.4941, 0.9247, 0.8303], ["O", 0.3994, 0.8928, 0.5426], ["O", 0.1373, 0.1179, 0.4399], ["O", 0.6778, 0.5915, 0.438], ["O", 0.7938, 0.0203, 0.4995], ["Si", 0.7566, 0.5045, 0.4704], ["O", 0.3112, 0.7772, 0.4782], ["O", 0.895, 0.3149, 0.6083], ["Si", 0.1177, 0.0581, 0.4843], ["O", 0.9167, 0.8349, 0.6667], ["O", 0.474, 0.3339, 0.8764], ["O", 0.276, 0.7314, 0.7275], ["O", 0.4719, 0.2977, 0.5339], ["O", 0.8712, 0.137, 0.8613], ["O", 0.9673, 0.5314, 0.6013], ["O", 0.6913, 0.8371, 0.7942], ["O", 0.696, 0.5941, 0.5904], ["O", 0.424, 0.5037, 0.4567], ["O", 0.7856, 0.2994, 0.6744], ["Si", 0.9652, 0.559, 0.6488], ["Si", 0.2181, 0.1028, 0.7832], ["Si", 0.901, 0.8821, 0.5738], ["O", 0.9818, 0.2512, 0.7478], ["O", 0.3688, 0.5182, 0.959], ["Si", 0.7325, 0.0476, 0.5426], ["O", 0.5808, 0.577, 0.9904], ["O", 0.7193, 0.906, 0.961], ["O", 0.2803, 0.9622, 0.8661], ["O", 0.9809, 0.4332, 0.6706], ["Si", 0.9293, 0.2674, 0.866], ["O", 0.2574, 0.2491, 0.5473], ["Si", 0.8148, 0.4817, 0.9067], ["O", 0.0904, 0.8894, 0.9028], ["O", 0.0435, 0.2532, 0.8937], ["O", 0.693, 0.0587, 0.9021], ["Si", 0.4138, 0.2292, 0.9019]]}, "structure_after_r2scan": {"lattice_angstrom": [[11.336, 0.0, 0.0], [0.0, 11.336, 0.0], [0.0, 0.0, 33.58]], "sites_fractional": [["Ga", 0.0192, 0.0187, 0.4092], ["Ga", 0.2316, 0.2429, 0.4158], ["Ga", 0.0134, 0.5221, 0.4283], ["Ga", 0.2585, 0.7129, 0.432], ["Ga", 0.5169, 0.0275, 0.4267], ["Ga", 0.7034, 0.2539, 0.4266], ["Ga", 0.5232, 0.5267, 0.4174], ["Ga", 0.7515, 0.7407, 0.4189], ["As", 0.1089, 0.379, 0.3796], ["As", 0.3768, 0.126, 0.3805], ["As", 0.1374, 0.8615, 0.3831], ["As", 0.3807, 0.6362, 0.3775], ["As", 0.6189, 0.3782, 0.3759], ["As", 0.8637, 0.1378, 0.383], ["As", 0.6219, 0.878, 0.3834], ["As", 0.891, 0.6322, 0.3782], ["Ga", 0.993, 0.2486, 0.3372], ["Ga", 0.2533, 0.9977, 0.3389], ["Ga", 0.0073, 0.7568, 0.3362], ["Ga", 0.2493, 0.5004, 0.3389], ["Ga", 0.4959, 0.2488, 0.3364], ["Ga", 0.75, 0.9996, 0.3398], ["Ga", 0.5052, 0.7603, 0.3368], ["Ga", 0.7566, 0.5031, 0.3381], ["As", 0.125, 0.125, 0.2954], ["As", 0.375, 0.375, 0.2954], ["As", 0.125, 0.625, 0.2954], ["As", 0.375, 0.875, 0.2954], ["As", 0.625, 0.125, 0.2954], ["As", 0.875, 0.375, 0.2954], ["As", 0.625, 0.625, 0.2954], ["As", 0.875, 0.875, 0.2954], ["Ga", 0.0, 0.0, 0.2532], ["Ga", 0.25, 0.25, 0.2532], ["Ga", 0.0, 0.5, 0.2532], ["Ga", 0.25, 0.75, 0.2532], ["Ga", 0.5, 0.0, 0.2532], ["Ga", 0.75, 0.25, 0.2532], ["Ga", 0.5, 0.5, 0.2532], ["Ga", 0.75, 0.75, 0.2532], ["As", 0.125, 0.375, 0.211], ["As", 0.375, 0.125, 0.211], ["As", 0.125, 0.875, 0.211], ["As", 0.375, 0.625, 0.211], ["As", 0.625, 0.375, 0.211], ["As", 0.875, 0.125, 0.211], ["As", 0.625, 0.875, 0.211], ["As", 0.875, 0.625, 0.211], ["Ga", 0.0, 0.25, 0.1688], ["Ga", 0.25, 0.0, 0.1688], ["Ga", 0.0, 0.75, 0.1688], ["Ga", 0.25, 0.5, 0.1688], ["Ga", 0.5, 0.25, 0.1688], ["Ga", 0.75, 0.0, 0.1688], ["Ga", 0.5, 0.75, 0.1688], ["Ga", 0.75, 0.5, 0.1688], ["As", 0.125, 0.125, 0.1266], ["As", 0.375, 0.375, 0.1266], ["As", 0.125, 0.625, 0.1266], ["As", 0.375, 0.875, 0.1266], ["As", 0.625, 0.125, 0.1266], ["As", 0.875, 0.375, 0.1266], ["As", 0.625, 0.625, 0.1266], ["As", 0.875, 0.875, 0.1266], ["Ga", 0.0021, 0.9979, 0.0827], ["Ga", 0.2554, 0.2488, 0.0847], ["Ga", 0.0021, 0.4983, 0.0828], ["Ga", 0.2445, 0.7552, 0.0858], ["Ga", 0.4958, 0.002, 0.0852], ["Ga", 0.7548, 0.2442, 0.0832], ["Ga", 0.5034, 0.4899, 0.0833], ["Ga", 0.7593, 0.7406, 0.0862], ["As", 0.1444, 0.3823, 0.0433], ["As", 0.3724, 0.1224, 0.0402], ["As", 0.1225, 0.8687, 0.0386], ["As", 0.3663, 0.623, 0.048], ["As", 0.6233, 0.3547, 0.0393], ["As", 0.8871, 0.1279, 0.0382], ["As", 0.6317, 0.8711, 0.05], ["As", 0.8678, 0.6152, 0.0389], ["Ga", 0.0196, 0.2659, 0.0005], ["Ga", 0.2619, 0.9858, 0.9982], ["Ga", 0.0082, 0.7264, 0.9979], ["Ga", 0.2506, 0.5227, 0.9961], ["Ga", 0.5185, 0.2103, 0.9951], ["Ga", 0.748, 0.9934, 0.0068], ["Ga", 0.5055, 0.7419, 0.0138], ["Ga", 0.7268, 0.4961, 0.9976], ["Si", 0.8766, 0.921, 0.488], ["O", 0.1251, 0.2086, 0.7969], ["Si", 0.381, 0.4726, 0.6971], ["O", 0.9309, 0.8158, 0.7854], ["O", 0.5658, 0.2754, 0.8044], ["Si", 0.0384, 0.325, 0.782], ["O", 0.3423, 0.4245, 0.59], ["O", 0.1635, 0.8412, 0.6611], ["O", 0.9324, 0.8685, 0.5285], ["Si", 0.9115, 0.3142, 0.6557], ["O", 0.5339, 0.5618, 0.9058], ["Si", 0.5546, 0.8058, 0.8106], ["Si", 0.6344, 1.0, 0.9405], ["O", 0.9546, 0.3296, 0.8224], ["Si", 0.489, 0.3673, 0.8312], ["O", 0.793, 0.6281, 0.7841], ["O", 0.5564, 0.7854, 0.5868], ["O", 0.3335, 0.0883, 0.8048], ["O", 0.3583, 0.3727, 0.8128], ["O", 0.6822, 0.5535, 0.5102], ["Si", 0.8049, 0.7473, 0.6792], ["O", 0.5558, 0.4938, 0.8309], ["O", 0.1886, 0.0794, 0.6619], ["O", 0.6181, 0.401, 0.5731], ["O", 0.5004, 0.2159, 0.6017], ["O", 0.3355, 0.396, 0.7346], ["Si", 0.0367, 0.806, 0.6432], ["O", 0.8239, 0.8278, 0.4579], ["O", 0.9421, 0.541, 0.9167], ["Si", 0.2929, 0.0747, 0.6949], ["Si", 0.3144, 0.3996, 0.636], ["Si", 0.7024, 0.501, 0.5547], ["O", 0.0117, 0.8747, 0.6012], ["O", 0.4779, 0.7488, 0.774], ["O", 0.8275, 0.0241, 0.5747], ["O", 0.5085, 0.9439, 0.9278], ["Si", 0.2869, 0.47, 0.4696], ["O", 0.5743, 0.7149, 0.8477], ["O", 0.4652, 0.2246, 0.9453], ["Si", 0.2253, 0.9165, 0.9066], ["Si", 0.0242, 0.9162, 0.7682], ["O", 0.4452, 0.1095, 0.8739], ["Si", 0.386, 0.6654, 0.7501], ["O", 0.4381, 0.9616, 0.4673], ["O", 0.8651, 0.8975, 0.8819], ["O", 0.2628, 0.335, 0.4579], ["O", 0.7281, 0.3701, 0.463], ["O", 0.1216, 0.2053, 0.9639], ["Si", 0.8738, 0.1431, 0.7495], ["O", 0.4818, 0.9913, 0.6109], ["Si", 0.96, 0.8917, 0.9199], ["Si", 0.8272, 0.4971, 0.7735], ["Si", 0.1496, 0.2738, 0.9228], ["O", 0.1811, 0.5635, 0.4498], ["Si", 0.6806, 0.7358, 0.6032], ["O", 0.436, 0.381, 0.6635], ["O", 0.6182, 0.2464, 0.7265], ["O", 0.1498, 0.4178, 0.7802], ["O", 0.7753, 0.7727, 0.7252], ["O", 0.4946, 0.7282, 0.9549], ["O", 0.9329, 0.0209, 0.7606], ["O", 0.6709, 0.1894, 0.5464], ["O", 0.0043, 0.2094, 0.6638], ["O", 0.9986, 0.979, 0.4667], ["O", 0.8262, 0.4341, 0.5451], ["O", 0.3217, 0.579, 0.7817], ["Si", 0.5029, 0.1133, 0.6356], ["Si", 0.2116, 0.8385, 0.7065], ["Si", 0.9287, 0.4062, 0.5758], ["O", 0.7429, 0.5602, 0.8733], ["Si", 0.3881, 0.0185, 0.8423], ["Si", 0.5646, 0.2735, 0.5629], ["O", 0.8467, 0.6119, 0.6707], ["O", 0.9526, 0.4007, 0.9779], ["O", 0.9456, 0.7998, 0.9554], ["O", 0.3117, 0.8044, 0.9181], ["O", 0.6173, 0.1359, 0.4449], ["Si", 0.1095, 0.2265, 0.5531], ["O", 0.6273, 0.0913, 0.98], ["O", 0.0883, 0.8556, 0.7306], ["O", 0.3882, 0.8749, 0.9922], ["O", 0.8372, 0.35, 0.8873], ["Si", 0.6661, 0.276, 0.771], ["O", 0.9268, 0.0319, 0.9313], ["O", 0.2148, 0.2977, 0.6384], ["Si", 0.3339, 0.365, 0.546], ["O", 0.2458, 0.0041, 0.9441], ["O", 0.4083, 0.1247, 0.6716], ["O", 0.2738, 0.2441, 0.9026], ["O", 0.7359, 0.4655, 0.9453], ["O", 0.893, 0.5351, 0.4652], ["O", 0.8011, 0.11, 0.7092], ["Si", 0.0306, 0.4878, 0.9501], ["Si", 0.5072, 0.9117, 0.5712], ["O", 0.2839, 0.4697, 0.518], ["O", 0.6134, 0.97, 0.5458], ["O", 0.0539, 0.664, 0.6437], ["O", 0.0611, 0.1474, 0.5162], ["O", 0.7713, 0.1849, 0.7812], ["O", 0.4524, 0.584, 0.716], ["Si", 0.3431, 0.9035, 0.4961], ["Si", 0.7023, 0.1964, 0.6907], ["O", 0.7181, 0.4123, 0.7701], ["Si", 0.1253, 0.186, 0.6396], ["Si", 0.2876, 0.4398, 0.7778], ["O", 0.2462, 0.1349, 0.7356], ["O", 0.7956, 0.8001, 0.5855], ["O", 0.2238, 0.9881, 0.4987], ["Si", 0.6034, 0.5843, 0.8644], ["O", 0.1446, 0.417, 0.9331], ["Si", 0.7997, 0.7701, 0.7728], ["O", 0.0922, 0.1534, 0.5938], ["O", 0.1005, 0.5946, 0.9759], ["O", 0.6885, 0.7601, 0.6512], ["Si", 0.419, 0.8472, 0.9457], ["Si", 0.8362, 0.0374, 0.892], ["O", 0.1364, 0.9781, 0.7901], ["Si", 0.4936, 0.5807, 0.9508], ["O", 0.2742, 0.5098, 0.6652], ["O", 0.6312, 0.1255, 0.6569], ["O", 0.9536, 0.4594, 0.7639], ["O", 0.0417, 0.3521, 0.5531], ["O", 0.3125, 0.939, 0.7076], ["O", 0.4862, 0.9219, 0.8272], ["O", 0.395, 0.8946, 0.5417], ["O", 0.1335, 0.1207, 0.4389], ["O", 0.674, 0.5942, 0.437], ["O", 0.7891, 0.0301, 0.4992], ["Si", 0.7522, 0.5079, 0.4698], ["O", 0.298, 0.7777, 0.4788], ["O", 0.8849, 0.3113, 0.6082], ["Si", 0.1136, 0.0605, 0.4832], ["O", 0.9146, 0.833, 0.6676], ["O", 0.4798, 0.33, 0.877], ["O", 0.2805, 0.7285, 0.7256], ["O", 0.4585, 0.3062, 0.5321], ["O", 0.8746, 0.1351, 0.8599], ["O", 0.9491, 0.5294, 0.5987], ["O", 0.6883, 0.834, 0.7942], ["O", 0.6958, 0.601, 0.5888], ["O", 0.4159, 0.516, 0.4574], ["O", 0.7819, 0.3072, 0.6754], ["Si", 0.9587, 0.56, 0.6458], ["Si", 0.2078, 0.1041, 0.782], ["Si", 0.8945, 0.8951, 0.5744], ["O", 0.9685, 0.2486, 0.7462], ["O", 0.3679, 0.5201, 0.9586], ["Si", 0.7245, 0.0578, 0.5418], ["O", 0.5801, 0.5749, 0.9902], ["O", 0.7229, 0.9059, 0.9609], ["O", 0.2757, 0.9598, 0.8646], ["O", 0.9812, 0.4347, 0.6674], ["Si", 0.9311, 0.2665, 0.8643], ["O", 0.2467, 0.2523, 0.5465], ["Si", 0.8135, 0.4795, 0.9061], ["O", 0.091, 0.8768, 0.9013], ["O", 0.0496, 0.2515, 0.8898], ["O", 0.6984, 0.0616, 0.9029], ["Si", 0.4149, 0.2248, 0.901]]}, "definitions": "The barrier for holes is the channel's valence edge less the insulator's, and that for electrons is the insulator's conduction edge less the channel's. By our own rule, the glass's valence edge passes over one filled level for every 20 anions, which in oxides usually puts it 0.2 to 0.7 eV under the highest, and with nitrogen can put it further. Its conduction edge passes over up to as many empty levels that are spread over fewer than ten atoms.", "run_times": ["r²SCAN and HSE06 on the channel's crystal in our DFT code (8 atoms): 46 s on 16 vCPUs (Intel Xeon).", "melt, quench and vibrations of the glass with PET-MAD, 6 runs (117 atoms): 2,438 to 2,602 s each on 4 vCPUs (AMD EPYC).", "r²SCAN relaxation of the glass in our DFT code, 6 runs (117 atoms): 114 to 294 s each on 16 vCPUs (AMD EPYC, Intel Xeon).", "levels of the glass in our DFT code, once with HSE06 and twice with dielectric-dependent PBE0, 6 runs (117 atoms): 205 to 374 s each on 16 vCPUs (AMD EPYC, Intel Xeon).", "melt and quench of the insulator on the channel with PET-MAD, 10 runs (247 atoms): 552 to 1,464 s each on 16 vCPUs (AMD EPYC, Intel Xeon).", "r²SCAN relaxation of the stack in our DFT code, 10 runs (247 atoms): 171 to 508 s each on 16 vCPUs (AMD EPYC, Intel Xeon)."]}